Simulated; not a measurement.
{"formula": "TaMo7", "space_group": "Pmmm", "property": "electric field gradients and quadrupole couplings", "method": {"name": "r²SCAN", "program": "dft", "known_error": "In our tests on 74 crystals, 83 quadrupole couplings of various elements lay typically 10% from the measured ones, and within 25% four times in five, though small ones can be far off."}, "notes": ["Spin–orbit coupling is left out, which can move the gradients at and beside Ta. In our tests it moved some heavy elements' by next to nothing, and Bi's in Bi₂Se₃ by over half."], "caution": "Some of these results are doubtful; see the notes after them.", "structure": {"cell": {"a": 3.17, "b": 4.48, "c": 8.96}, "sites": [["Ta", "1a", 0, 0, 0], ["Mo", "1c", 0, 0, 0.5], ["Mo", "1f", 0.5, 0.5, 0], ["Mo", "1h", 0.5, 0.5, 0.5], ["Mo", "2r", 0, 0.5, 0.2514], ["Mo", "2s", 0.5, 0, 0.2552]], "relaxed_in": "r²SCAN", "starting_structure": "a calculated one from the Alexandria database"}, "values": {"sites": null}, "ground_state": {"method": "r²SCAN", "program": "dft", "energy_above_hull_meV_per_atom": 5, "magnetic_order": "none"}, "notes_on_the_results": {"notes": ["The gradients are for atoms at rest. Vzz is the tensor's principal value of largest size, in 10²¹ V/m², and η its asymmetry. C_Q is the size of eQVzz/h, for ⁹⁵Mo, which has spin 5/2 and Q = −22 mb (Stone, IAEA, INDC(NDS)-0833, 2021). A site's number counts its element's sites in the structure's order. None is given as a value, since a gradient at Mo didn't settle.", "The gradient at Mo1 didn't settle, since its Vzz of about −0.06 changes by 0.10 on a coarser mesh of k-points.", "At Mo2, Vzz = −1.03 along a and η = 0.63, so ⁹⁵Mo has C_Q = 0.548 MHz and its highest NQR line at 0.154 MHz. A coarser mesh of k-points changes it by 13%.", "At Mo3, Vzz = +0.70 along a and η = 0.84, so ⁹⁵Mo has C_Q = 0.373 MHz and its highest NQR line at 0.101 MHz. A coarser mesh of k-points changes it by 15%.", "At Mo4, Vzz = +0.99 along a and η = 0.10, so ⁹⁵Mo has C_Q = 0.525 MHz and its highest NQR line at 0.157 MHz. A coarser mesh of k-points changes it by 8%.", "The gradient at Mo5 didn't settle, since its Vzz of about −0.30 changes by 0.12 on a coarser mesh of k-points.", "By Löwdin's projections, Mo2's d orbitals hold 5.32 electrons, and dxy + dx²−y² − (dxz + dyz)/2 − dz² is −0.01, with z along the axis of Vzz; Mo3's d orbitals hold 5.23 electrons, and dxy + dx²−y² − (dxz + dyz)/2 − dz² is 0.00, with z along the axis of Vzz; Mo4's d orbitals hold 5.21 electrons, and dxy + dx²−y² − (dxz + dyz)/2 − dz² is 0.00, with z along the axis of Vzz. These counts move charge from anions to cations, so they compare only between sites with like neighbours, and to about 0.03 electron. A positive imbalance makes Vzz more positive, but uneven p orbitals, which aren't counted, often outweigh it.", "Vzz at other sites: Ta −3.27.", "At another element's site that isn't called unsure, a coarser mesh of k-points may change the gradient by up to a quarter, or by 0.04 × 10²¹ V/m² where it is small."]}, "run_times": {"this_property": ["r²SCAN single point with electric field gradients, 2 runs (8 atoms): 21 s (1,400 k-points) and 23 s (3,136 k-points) on 16 vCPUs (Intel Xeon).", "r²SCAN single point (8 atoms, 704 k-points): 53 s on 4 vCPUs (Intel Xeon).", "Together these used 15 vCPU-minutes."]}}